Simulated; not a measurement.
{"formula": "Mg3(BO3)F3", "space_group": "P6_3/m", "property": "point defect", "of": {"defect": "F vacancy"}, "method": {"name": "r²SCAN supercell at one k-point, searched from several starting structures in PBEsol, relaxed in VASP, given its energies by single points in our DFT code, corrected for its size, and set against HSE06's band edges", "program": "VASP 6.6.1 for the supercells' structures, with our DFT code for their energies, our DFT code for the band edges and the permittivity, and pydefect 0.10.1 for the correction", "known_error": "Seven anion vacancies' levels were 0.6 eV from measured ones on average; formation energies were 0.5 eV off for Schottky and Frenkel pairs, nearly all in halides, and a like calculation of neutral oxygen vacancies was 0.8 eV off. All those tests but the oxygen vacancies' had VASP's energies for the supercells, and not our DFT code's. The cells weren't relaxed again in our DFT code, which would usually change the energies only slightly. A capture's relaxation and emission peak are more sensitive to that."}, "notes": ["Charges from +1 to −1 were calculated, in a supercell of 120 atoms whose images lie 10.8 Å apart. There, at one mean-value k-point, away from Γ, VASP relaxed six defect structures with PBEsol, and then, with r²SCAN, the best at each charge that the defect held. A relaxation stops, often at its first step in the second functional, once it is predicted to gain under 4 meV more in the first or 8 meV in the second, and that gain is counted. One that runs out of steps may have up to 50 meV left. The size correction (after Kumagai and Oba) uses a static permittivity of 5.3 to 5.6 by axis.", "The remaining notes are on the crystal's structure and ground state.", "The gap in r²SCAN is typically 20 to 30% too narrow, by our tests."], "caution": "Some of these results are doubtful; see the notes after them.", "values": {"host_band_gap_eV": 7.59, "stable_charges": [1, 0, -1], "transition_levels": [{"charges": "+1/0", "above_valence_band_eV": 5.12, "below_conduction_band_eV": 2.47}, {"charges": "0/-1", "above_valence_band_eV": 6.52, "below_conduction_band_eV": 1.07}], "formation_energy_with_fermi_level_at_valence_band_top_eV": {"+1": -3.07, "0": 2.04, "-1": 8.56}, "formation_energy_with_fermi_level_in_mid_gap_eV": 0.72, "growth_for_these_energies": {"favours_the_defect": "most", "chemical_potentials_from_elements_at_0_K_eV": {"F": -5.17}, "in_equilibrium_with": ["solid MgF₂ from the Materials Project", "solid B₆O from the Materials Project", "solid MgO from the Materials Project"]}, "opposite_growth": {"chemical_potentials_from_elements_at_0_K_eV": {"F": -3.07}, "in_equilibrium_with": ["O₂ gas at 1000 K and 1 bar", "solid MgF₂ from the Materials Project", "solid Mg₃B₇O₁₃F (structure by analogy)"], "adds_to_formation_energy_eV": 2.1}, "unpaired_electrons": {"+1": 0, "0": 1, "-1": 0}, "capture_of_a_carrier": {"charge_before": 0, "captures": "hole", "zero_phonon_line_eV": 5.12, "relaxation_energy_eV": 1.79, "mean_phonon_energy_meV": 61, "huang_rhys_factor": 29.1, "classical_barrier_to_nonradiative_capture_eV": 1.55, "emission_peak_if_radiative_eV": 3.33, "emission_width_at_300_K_eV": 0.86}}, "structure": {"cell": {"a": 8.806, "c": 3.088}, "sites": [["Mg", "6h", 0.367, 0.0299, 0.25], ["B", "2c", "1/3", "2/3", 0.25], ["O", "6h", 0.1545, 0.6042, 0.25], ["F", "6h", 0.3, 0.2101, 0.25]], "relaxed_in": "r²SCAN", "starting_structure": "a calculated one from the Materials Project"}, "ground_state": {"method": "r²SCAN", "program": "our DFT code", "energy_above_hull_meV_per_atom": 0, "magnetic_order": "none"}, "notes_on_the_results": {"notes": ["Aligned by the mean electrostatic potential, HSE06's valence-band top lies 0.94 eV below r²SCAN's, and its conduction-band bottom 0.24 eV above r²SCAN's, whose gap is 6.41 eV with the supercell's settings. Unless it is said below, a deep level stays put while those edges move, so its depth changes by that edge's shift.", "The formation energies and levels are from single points in our DFT code with r²SCAN, at the same k-point, on the structures that VASP relaxed: the perfect cell's and the defect's at charges of +1, 0 and −1. The elements' energies are our DFT code's too, as the chemical potentials are. The structures, the spins, the orbitals that decide which states count and the relaxation that follows a capture are VASP's. So are r²SCAN's own gap and band edges above, and the energy by which the perfect crystal traps a carrier, which therefore compares only roughly with the energies here.", "At a charge of +1, its 3 nearest Mg (at first 1.95 to 1.99 Å away) move about 0.2 Å outwards. At a charge of 0, with one unpaired electron and 56% of the atoms' spin on three Mg and one O, its 3 nearest Mg (at first 1.95 to 1.99 Å away) move by under 0.05 Å on average. At a charge of −1, its 3 nearest Mg (at first 1.95 to 1.99 Å away) move about 0.2 Å inwards.", "At a charge of 0 the defect can capture a hole from the valence-band top, which frees 5.12 eV. The atoms then move, by 2.6 amu^½ Å in mass-weighted distance, and give 1.79 eV to phonons, so the emission peaks at 3.33 eV. Of that relaxation, 0.49 eV is the correction for the cell's size, mostly for the ions' polarisation beyond it. The motion and its forces are only those within the cell. By the forces that set off that motion, the phonons' mean energy is 61 meV, and so the Huang–Rhys factor is 29. That makes the band 0.78 eV wide at half its height in the cold, and 0.86 eV at 300 K. The two states' parabolas cross 1.5 eV up, which is the classical barrier to capture without light. Any error in HSE06's gap passes into these energies. Stiff modes rule the phonons' mean energy, so the Huang–Rhys factor is a lower bound. The hole is taken from its band's edge, though by this method it first traps itself in this crystal, by 1.33 eV, which would lower the zero-phonon line by as much. In our tests in GaN, this method's emission peaks were 0.15 to 0.9 eV too low.", "F₂ and O₂ are taken as no richer than at 1000 K and 1 bar, and all else is at 0 K. With the Fermi level less than 3.07 eV above the valence-band top its energy is below zero, so it would form until it had pushed the Fermi level back.", "By this method, the last electron at a charge of −1 is bound hardly more deeply, if at all, than one that traps itself in the perfect crystal, which gains 1.31 eV with its self-interaction avoided. So it may belong or pass to the host, and that charge may not be stable. HSE06 often makes so wide a gap too narrow, by a few tenths of an eV or, in the widest, by over 2 eV, so levels may lie further from one edge or both than is given, and one just inside the true gap may be missed. The edges' error also passes into the formation energies of charged states, and of those with a shallow or localised carrier."]}, "run_times": {"this_property": ["Our DFT code, r²SCAN single point (20 atoms, 72 k-points): 12 s on 4 vCPUs (Intel Xeon).", "Our DFT code, HSE06 single point with band energies (20 atoms, 54 k-points, bands at 1 k-point): 32 s on 16 vCPUs (AMD EPYC).", "Our DFT code, r²SCAN single point with band energies (20 atoms, 160 k-points, bands at 4 k-points): 13 s on 4 vCPUs (Intel Xeon).", "Our DFT code, r²SCAN DFPT Γ-point phonons, permittivity and Born charges with their ground state (20 atoms, 72 k-points, further k-points of its own for the field's response): 29 s on 16 vCPUs (AMD EPYC).", "pydefect, finite-size charge corrections, 7 runs: 2 to 5 s each on 4 vCPUs (Intel Xeon), summing to 25 s.", "Our DFT code, r²SCAN single point, 4 runs (1 k-point): from 42 s (120 atoms) to 2.4 min (119 atoms, spin-polarised) on 4 vCPUs (Intel Xeon), summing to 5.4 min.", "Its runs, timed or not, include those on the perfect crystal, and any on an element, but not those behind its hull of competing phases."]}}